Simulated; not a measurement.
{"material": "amorphous Ta₀.₆Hf₀.₄O₂.₃ on GaN", "family": "amorphous insulators on GaN and silicon carbide", "design": {"channel": "GaN", "host": "Ta", "guest": "Hf", "share": 0.4, "nitrogen": 0}, "what": "band alignment of amorphous Ta₀.₆Hf₀.₄O₂.₃ on GaN(0001)", "method": "The line-up is the mean of 10 stacks in r²SCAN, and the insulator's edges are the median of 6 vibrating cells in dielectric-dependent PBE0. All were quenched with the learned potential PET-MAD. The channel's edges are HSE06's, with spin–orbit coupling. The code is our DFT code, but for the channel's lattice and spin–orbit shift and the permittivity, which are VASP's. The interfaces are abrupt, with no interlayer. A stack has a gap if r²SCAN gives it over 0.3 eV at its one k-point. The others are averaged in, and the barriers are unsound if they are the majority. The optical permittivity is from r²SCAN in VASP.", "check_against_measurements": {"summary": "Barriers for holes were compared with 18 photoemission values from three groups, mostly of simple oxides on GaN. A change of insulator within one group's values was 0.63 eV off, against 1.03 eV for predicting no change, but among the metal oxides alone it was hardly better than predicting no change. Barriers for electrons failed the same check (1.6 eV off, no better than no change), and oxynitrides, the interface's own dipole and the other properties are unchecked.", "properties": {"barrier for holes": {"bar": "missed, with an error in a change of 0.63 eV, where 0.5 was allowed and predicting no change gives 1.03", "least_change_taken_as_resolved": "0.65 eV"}}, "failed": {"barrier for electrons": "an error in a change of 1.63 eV, against a bar of 0.50 and 1.60 for predicting no change"}}, "known_limit": "Against 12 measured cases on GaN and SiC, ten of this method's conduction edges were within about 0.8 eV, as often high as low. MgO's was about 3 eV too low, and that of an oxide of Al and Ti 1.5 eV too high. So a change in the barrier for electrons between insulators was no better than predicting none.", "caveats": ["By our own rule, a cell is partly crystallised if its cations' strongest Bragg peak is over half a perfect crystal's. Glassy ones have 0.15 to 0.4 of it, and some lie between.", "The hybrid's gaps of these glasses can miss those of real films by about 2 eV either way. Silica's is 9.9 eV against a measured 8.9 (Afanas'ev and Stesmans, 2000), and MgO's barriers on GaN are 2.3 eV for holes and 0.1 for electrons, against a measured 1.2 and 2.8 (Supardan and colleagues, 2019)."], "against_photoemission": "This very pair wasn't compared. In the check's Ta₂O₅ on GaN, the insulator's conduction edge over the channel's valence edge is 0.78 eV above one group's measured value, and the barrier for holes is 0.44 eV above one group's measured value. This design may miss by another amount.", "percent_of_stacks_with_a_gap": 100.0, "channel_gap_ev": 3.154, "values": {"electron_barrier_ev": 1.561, "hole_barrier_ev": 0.919, "insulator_gap_ev": 5.635, "density_g_cm3": 7.55, "optical_permittivity": 4.013}, "standard_errors_of_sampling": {"electron_barrier_ev": 0.113, "hole_barrier_ev": 0.106, "insulator_gap_ev": 0.06, "density_g_cm3": 0.126, "optical_permittivity": 0.056}, "partly_crystallised_but_counted_with_the_rest": {"stacks": "0 of 10", "cells_of_the_glass": "0 of 6"}, "definitions": "The barrier for holes is the channel's valence edge less the insulator's, and that for electrons is the insulator's conduction edge less the channel's. By our own rule, the glass's valence edge passes over one filled level for every 20 anions, which in oxides usually puts it 0.2 to 0.7 eV under the highest, and with nitrogen can put it further. Its conduction edge passes over up to as many empty levels that are spread over fewer than ten atoms.", "run_times": ["r²SCAN and HSE06 on the channel's crystal in our DFT code (4 atoms): 11 s on 16 vCPUs (Intel Xeon).", "melt, quench and vibrations of the glass with PET-MAD, 6 runs (99 atoms): 2,014 to 2,420 s each on 4 vCPUs (AMD EPYC).", "r²SCAN relaxation of the glass in our DFT code, 6 runs (99 atoms): 110 to 450 s each on 16 vCPUs (AMD EPYC, Intel Xeon).", "levels of the glass in our DFT code, once with HSE06 and twice with dielectric-dependent PBE0, 6 runs (99 atoms): 310 to 580 s each on 16 vCPUs (AMD EPYC, Intel Xeon).", "melt and quench of the insulator on the channel with PET-MAD, 10 runs (276 atoms): 1,112 to 1,823 s each on 16 vCPUs (AMD EPYC, Intel Xeon).", "r²SCAN relaxation of the stack in our DFT code, 10 runs (366 atoms): 374 to 1,353 s each on 16 vCPUs (AMD EPYC, Intel Xeon)."]}